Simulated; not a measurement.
{"material": "amorphous SiO₂/largely crystalline HfO₂ with an oxide layer of 50% Ca and 50% Sn", "family": "dipole layers between amorphous silica and largely crystalline hafnia", "design": {"dopant": "Sn", "codopant": "Ca", "share": 50}, "added_cations_1e14_per_cm2": {"Ca": 3.63, "Sn": 3.63}, "method": "Learned potentials made this structure. NEP89 quenched the two films, and PET-MAD relaxed them, and then, with every mass set to 25 u, melted the middle of the stack at 5000 K, held it at 3200 K for 4.5 ps, cooled it to 1400 K in 9 ps and then to 100 K, and relaxed it. r²SCAN at 500 eV (PAW, Γ point, dipole correction) then relaxed it for up to 12 steps, towards 0.12 eV/Å. Atoms tagged 0 stayed where the potentials put them, and those tagged 2 moved as one body. The undoped stacks' and crystalline oxides' values were calculated beforehand in the DFT code, with the same PAW files. A threshold shift is the vacuum step of a blank, which is the same stack with a layer of HfO₂, less this stack's.", "check_against_measurements": "This method missed its check: for six elements, differences between mean shifts were 0.32 V off, where 0.25 was allowed and predicting no change gives 0.44. That supports a large change's direction, and not its size. The other quantities are unchecked. No measured shift was compared for Ca. No measured shift was compared for Sn.", "limits": "There is no silicon channel, gate metal or fixed charge, and the layer was put at the interface by hand. The potentials have no explicit long-range electrostatics. PET-MAD's energies favour large dipoles more than r²SCAN's do, so it probably exaggerates differences between layers. The slab's free faces can set its gap. The melt's height is fixed by an assumed volume for each oxide, which the added thickness mostly repeats.", "note": "This is one small glass. Its step scatters from glass to glass by 0.6 to 1.2 V, depending on the layer, so only the mean of many is a prediction. A state's shares are as the DFT code divides it among the atoms, and another division would give other shares.", "zero_of_the_shifts": "The blank only adds HfO₂ to HfO₂, which should shift nothing, yet its vacuum step lies 0.26 ± 0.05 V from that of the stack with no layer, for an unknown cause. So the zero of these shifts is unsure by about that much, and those from the blank were mostly more negative than the measured ones.", "threshold_shift_of_all_cells_V": {"mean": -0.522, "standard_error": 0.074, "cells": 123, "mean_from_the_stack_with_no_layer": -0.273}, "r2SCAN": {"vacuum_step_hafnia_less_silica_eV": -0.546, "slab_gap_eV": 3.26, "highest_filled_state_shares": {"O": 0.95, "Si": 0.01, "Hf": 0.02, "Ca": 0.01, "Sn": 0.01}, "lowest_empty_state_shares": {"O": 0.61, "Si": 0.07, "Hf": 0.02, "Ca": 0.04, "Sn": 0.26}, "threshold_shift_V": -1.046, "largest_force_left_eV_per_angstrom": 0.121, "dopants": {"Ca": {"effective_coordination_number": 4.55, "oxygen_bond_angstrom": 2.327, "share_of_its_oxygens_on_Si": 0.35, "share_of_its_oxygens_on_Hf": 0.59}, "Sn": {"effective_coordination_number": 4.63, "oxygen_bond_angstrom": 2.005, "share_of_its_oxygens_on_Si": 0.35, "share_of_its_oxygens_on_Hf": 0.53}}, "Si_O_Si_bridges": 42, "oxygens_on_one_Si": 11, "O_O_bonds": 0}, "structure_from_the_learned_potentials": {"cell_angstrom": [10.5, 10.5, 29.0], "elements": "O O O Si O Si O Si O O O Si Si O Si O Si O O Si O O O Si Si O O O Si Si O Si O Si O Si O Si O Si O O Si O Si O O O O Si O O O O O O O O O O Si O Si O Si O O O O O Si O O O O O Hf O Hf Hf Hf Hf O O O O Hf O O Hf O O Hf O O Hf O O Hf O O O Hf O O O O Hf O Hf Hf O O O Hf O Hf O Hf O Hf O O Hf O O O O O O O O O O Hf Hf O Hf O Hf O O Hf O O O O O Ca Sn Sn O O O Ca O Ca O O Sn Ca O Sn O", "tags": "00010110010111000001011011011100011010101001101101001010110000110101000111112111221121212222221222112111212122122211121211122221211211212212211211111111111111111111", "positions_angstrom": [[5.747, 2.725, 7.696], [1.735, 3.892, 5.727], [0.318, 4.396, 7.874], [6.177, 3.208, 9.194], [6.294, 5.914, 7.556], [3.615, 4.139, 10.623], [0.123, 3.773, 10.414], [0.259, 4.372, 6.247], [9.318, 0.576, 5.466], [7.327, 10.436, 17.86], [5.131, 6.697, 5.46], [0.284, 6.958, 11.301], [0.949, 4.627, 9.325], [1.009, 1.92, 12.123], [8.843, 1.992, 6.126], [10.344, 5.91, 5.843], [7.461, 5.685, 8.658], [9.013, 8.357, 6.106], [1.593, 8.544, 7.83], [6.602, 7.736, 13.955], [6.5, 4.325, 5.505], [5.357, 9.139, 10.288], [7.642, 8.933, 14.22], [5.953, 2.95, 6.107], [1.513, 8.027, 9.36], [3.903, 6.182, 14.733], [3.918, 0.04, 8.693], [9.309, 6.429, 11.52], [7.704, 6.113, 11.49], [4.292, 8.95, 9.15], [9.634, 3.344, 5.636], [9.035, 6.769, 6.308], [1.346, 0.962, 8.498], [2.585, 2.181, 12.571], [6.512, 2.455, 13.01], [6.416, 5.857, 5.927], [0.434, 8.428, 10.532], [2.049, 9.017, 6.347], [6.681, 2.246, 10.422], [10.226, 0.905, 8.529], [7.211, 6.503, 10.006], [4.352, 7.884, 7.799], [3.193, 3.701, 6.456], [0.894, 6.309, 9.75], [7.754, 5.757, 15.926], [0.735, 9.336, 5.49], [2.969, 8.257, 9.932], [2.505, 4.37, 9.443], [9.304, 1.963, 7.695], [7.381, 2.942, 11.766], [8.743, 6.346, 7.88], [9.842, 10.011, 7.802], [2.619, 3.409, 13.646], [4.4, 3.028, 5.542], [6.977, 7.006, 12.571], [3.531, 5.275, 6.936], [5.01, 4.14, 9.806], [3.373, 2.639, 11.205], [7.236, 1.981, 5.791], [2.794, 10.474, 6.455], [9.833, 9.723, 6.202], [7.792, 6.409, 5.352], [10.286, 2.325, 11.156], [7.414, 4.559, 11.728], [3.943, 6.858, 6.563], [9.918, 1.161, 10.083], [7.516, 4.09, 8.975], [7.328, 2.734, 17.987], [2.828, 7.73, 5.749], [3.059, 2.506, 7.578], [2.815, 0.906, 7.807], [8.928, 2.499, 11.991], [2.139, 2.202, 19.894], [0.389, 7.764, 17.959], [3.318, 0.924, 13.226], [3.624, 4.892, 17.764], [0.392, 5.499, 23.217], [5.981, 0.953, 15.162], [5.487, 3.823, 17.89], [0.278, 1.446, 19.48], [2.143, 8.164, 22.113], [7.391, 5.5, 23.217], [1.385, 5.508, 15.236], [0.822, 10.385, 18.314], [7.393, 6.752, 21.634], [7.425, 7.992, 18.191], [9.141, 8.163, 22.116], [5.52, 3.633, 15.878], [7.39, 4.028, 21.83], [5.639, 2.912, 22.119], [0.391, 9.278, 21.83], [9.14, 4.352, 23.645], [7.393, 0.248, 23.223], [7.389, 1.501, 21.642], [3.688, 10.143, 18.525], [0.392, 0.247, 23.224], [5.646, 9.6, 23.645], [2.142, 4.35, 23.647], [9.017, 3.907, 18.228], [10.185, 2.344, 17.797], [7.394, 9.281, 21.826], [7.355, 5.278, 17.503], [7.313, 6.518, 19.504], [9.09, 2.744, 19.995], [5.636, 1.544, 23.596], [9.44, 9.604, 16.374], [2.14, 6.792, 23.585], [0.384, 6.398, 19.517], [5.641, 6.795, 23.587], [3.89, 5.5, 23.215], [7.462, 10.213, 15.759], [3.888, 4.027, 21.827], [9.139, 9.599, 23.648], [9.143, 1.542, 23.596], [2.174, 8.903, 18.086], [9.024, 5.366, 19.632], [5.623, 9.161, 18.433], [2.139, 1.54, 23.598], [9.188, 9.139, 18.33], [5.639, 4.354, 23.641], [4.015, 1.386, 19.518], [5.624, 2.698, 19.966], [2.384, 8.732, 16.018], [2.139, 2.909, 22.122], [0.391, 6.751, 21.632], [3.892, 6.752, 21.632], [2.144, 9.598, 23.643], [9.23, 7.864, 20.009], [9.144, 6.793, 23.589], [5.583, 7.83, 19.998], [2.197, 7.955, 19.905], [0.391, 1.5, 21.64], [3.985, 7.611, 17.839], [5.593, 9.109, 16.385], [9.139, 2.912, 22.121], [3.789, 6.319, 19.479], [3.888, 1.501, 21.64], [5.644, 8.164, 22.113], [9.107, 0.172, 19.671], [3.894, 0.247, 23.223], [3.896, 9.28, 21.829], [5.746, 0.151, 19.826], [7.362, 1.333, 19.486], [0.391, 4.027, 21.83], [8.142, 4.343, 15.194], [9.014, 6.671, 16.02], [1.915, 2.536, 16.229], [0.328, 4.94, 17.9], [3.931, 1.907, 15.432], [7.03, 2.697, 14.95], [1.914, 4.375, 16.819], [5.118, 8.432, 13.813], [2.081, 5.418, 19.845], [6.544, 6.624, 15.177], [0.141, 1.116, 16.037], [5.614, 5.342, 19.403], [5.086, 10.239, 12.282], [8.535, 1.414, 15.283], [1.184, 6.694, 12.586], [4.187, 7.896, 15.626], [0.29, 7.592, 15.541], [4.352, 2.191, 17.766], [2.553, 5.417, 13.548], [3.484, 5.271, 11.748]]}, "structure_after_r2SCAN": {"cell_angstrom": [10.5, 10.5, 29.0], "elements": "O O O Si O Si O Si O O O Si Si O Si O Si O O Si O O O Si Si O O O Si Si O Si O Si O Si O Si O Si O O Si O Si O O O O Si O O O O O O O O O O Si O Si O Si O O O O O Si O O O O O Hf O Hf Hf Hf Hf O O O O Hf O O Hf O O Hf O O Hf O O Hf O O O Hf O O O O Hf O Hf Hf O O O Hf O Hf O Hf O Hf O O Hf O O O O O O O O O O Hf Hf O Hf O Hf O O Hf O O O O O Ca Sn Sn O O O Ca O Ca O O Sn Ca O Sn O", "tags": "00010110010111000001011011011100011010101001101101001010110000110101000111112111221121212222221222112111212122122211121211122221211211212212211211111111111111111111", "positions_angstrom": [[5.747, 2.725, 7.696], [1.735, 3.892, 5.727], [0.318, 4.396, 7.874], [6.174, 3.207, 9.196], [6.294, 5.914, 7.556], [3.557, 4.08, 10.568], [0.086, 3.74, 10.429], [0.259, 4.372, 6.247], [9.318, 0.576, 5.466], [6.781, 10.162, 17.571], [5.131, 6.697, 5.46], [0.176, 7.011, 11.284], [0.898, 4.624, 9.342], [0.946, 1.798, 12.038], [8.843, 1.992, 6.126], [10.344, 5.91, 5.843], [7.461, 5.685, 8.658], [9.013, 8.357, 6.106], [1.593, 8.544, 7.83], [6.072, 7.376, 13.773], [6.5, 4.325, 5.505], [5.369, 9.099, 10.277], [6.999, 8.685, 13.94], [5.953, 2.95, 6.107], [1.506, 8.035, 9.363], [3.433, 5.826, 14.867], [3.918, 0.04, 8.693], [9.147, 6.727, 11.62], [7.643, 6.112, 11.444], [4.292, 8.942, 9.153], [9.634, 3.344, 5.636], [9.035, 6.769, 6.308], [1.346, 0.962, 8.498], [2.537, 2.005, 12.39], [6.403, 2.702, 12.931], [6.416, 5.857, 5.927], [0.431, 8.462, 10.517], [2.049, 9.017, 6.347], [6.71, 2.25, 10.399], [10.226, 0.905, 8.529], [7.191, 6.532, 9.964], [4.352, 7.884, 7.799], [3.193, 3.701, 6.456], [0.773, 6.301, 9.762], [7.285, 5.513, 15.853], [0.735, 9.336, 5.49], [2.965, 8.233, 9.924], [2.464, 4.413, 9.396], [9.304, 1.963, 7.695], [7.402, 2.956, 11.738], [8.743, 6.346, 7.88], [9.842, 10.011, 7.802], [2.624, 3.178, 13.518], [4.4, 3.028, 5.542], [6.557, 6.678, 12.421], [3.531, 5.275, 6.936], [4.989, 4.121, 9.812], [3.268, 2.549, 11.028], [7.236, 1.981, 5.791], [2.794, 10.474, 6.455], [9.833, 9.723, 6.202], [7.792, 6.409, 5.352], [10.219, 2.273, 11.141], [7.71, 4.533, 11.58], [3.943, 6.858, 6.563], [9.853, 1.126, 10.058], [7.516, 4.09, 8.975], [6.813, 2.426, 17.684], [2.828, 7.73, 5.749], [3.059, 2.506, 7.578], [2.815, 0.906, 7.807], [8.888, 2.367, 12.03], [1.599, 1.871, 19.61], [-0.119, 7.448, 17.692], [3.205, 0.691, 12.972], [3.098, 4.558, 17.522], [-0.152, 5.141, 22.932], [5.616, 0.692, 14.673], [4.965, 3.535, 17.706], [-0.266, 1.129, 19.204], [1.599, 7.805, 21.827], [6.846, 5.142, 22.932], [0.888, 5.087, 14.913], [0.287, 10.075, 18.027], [6.848, 6.394, 21.348], [6.868, 7.72, 17.932], [8.597, 7.805, 21.83], [5.107, 3.347, 15.677], [6.845, 3.67, 21.544], [5.094, 2.554, 21.834], [-0.154, 8.92, 21.544], [8.595, 3.994, 23.359], [6.848, -0.111, 22.938], [6.845, 1.143, 21.356], [3.136, 9.847, 18.265], [-0.153, -0.112, 22.938], [5.101, 9.242, 23.359], [1.597, 3.992, 23.362], [8.513, 3.592, 17.847], [9.736, 2.055, 17.507], [6.85, 8.922, 21.541], [6.717, 5.077, 17.357], [6.772, 6.208, 19.232], [8.554, 2.4, 19.685], [5.092, 1.186, 23.31], [8.911, 9.278, 16.085], [1.595, 6.434, 23.3], [-0.159, 6.045, 19.23], [5.097, 6.437, 23.302], [3.346, 5.141, 22.93], [6.985, 9.939, 15.519], [3.343, 3.668, 21.542], [8.595, 9.24, 23.362], [8.598, 1.184, 23.31], [1.632, 8.596, 17.842], [8.496, 5.023, 19.288], [5.089, 8.877, 18.189], [1.594, 1.182, 23.313], [8.668, 8.786, 18.043], [5.094, 3.996, 23.356], [3.474, 1.074, 19.237], [5.103, 2.381, 19.672], [1.826, 8.463, 15.758], [1.595, 2.551, 21.837], [-0.154, 6.393, 21.347], [3.347, 6.394, 21.346], [1.599, 9.239, 23.357], [8.682, 7.508, 19.711], [8.599, 6.435, 23.304], [5.04, 7.516, 19.718], [1.673, 7.619, 19.63], [-0.154, 1.141, 21.355], [3.464, 7.329, 17.578], [5.042, 8.911, 16.114], [8.595, 2.553, 21.836], [3.24, 5.992, 19.223], [3.344, 1.142, 21.355], [5.1, 7.805, 21.828], [8.573, -0.171, 19.362], [3.349, -0.111, 22.937], [3.351, 8.921, 21.543], [5.215, -0.154, 19.556], [6.847, 1.027, 19.201], [-0.153, 3.668, 21.545], [7.874, 4.008, 15.46], [8.494, 6.489, 15.944], [1.468, 2.185, 15.904], [-0.168, 4.653, 17.561], [3.561, 1.615, 15.214], [6.673, 2.462, 14.871], [1.417, 4.002, 16.544], [4.553, 7.969, 13.606], [1.534, 5.078, 19.568], [6.125, 6.24, 14.947], [-0.277, 0.743, 15.805], [5.05, 5.021, 19.225], [5.029, 9.988, 12.394], [8.114, 1.118, 15.112], [1.062, 6.611, 12.537], [3.646, 7.654, 15.456], [-0.159, 7.181, 15.289], [3.849, 1.884, 17.494], [2.303, 5.16, 13.444], [3.363, 5.156, 11.735]]}, "run_times": ["melt and quench of 2 cells with the learned potential PET-MAD, 64 runs (164 atoms): 2,916 to 5,098 s each on 4 vCPUs (AMD EPYC, Intel Xeon).", "r²SCAN relaxation, 128 runs (164 atoms): 119 to 1,020 s each on 16 vCPUs (AMD EPYC, Intel Xeon).", "HSE06 single point, 2 runs (164 atoms): 821 to 843 s each on 16 vCPUs (Intel Xeon)."]}